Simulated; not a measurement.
{"formula": "NaAm(CO3)2", "space_group": "Pmc2_1", "property": "magnetic ground state among collinear orders", "method": {"name": "r²SCAN", "program": "dft", "known_error": "On compounds of Ce, Yb and the actinides in our tests, it told rightly whether a magnet has a net moment or is an antiferromagnet in 29 of 41, and gave moments to 30 of 43 that have no magnetic order."}, "notes": ["The moments are spins alone, and a site's is that within a sphere whose radius is about 0.4 of its atom's shortest bond.", "The values with spin–orbit coupling rest on a further run, with no atom moved and the spins started along c. All the others leave it out.", "Nearly all the compounds of Am from which the hull is built are copies of like elements' compounds, so a missing competing phase is likelier than usual.", "A partly filled 5f shell has several states in r²SCAN, and a calculation can end in one that is up to 0.1 eV per atom above the lowest, with another gap and another ranking of the magnetic orders. In our tests against measurement, r²SCAN bound trivalent americium too weakly, by about 0.8 eV for each Am atom, and tetravalent by 0.4. So it can make americium divalent where it really isn't.", "The moments on americium are the spins alone, without the orbital moment. In trivalent americium, the usual kind, the orbital moment cancels the spin, so americium may really have no moment.", "r²SCAN puts the filled 5f levels of americium too high and the empty ones too low, so the real gap may be much wider than r²SCAN's, as it was by 1.5 to 2 eV in our tests of three dioxides.", "With spin–orbit coupling a gap in r²SCAN is usually too narrow, so it needn't be nearer the real one than the gap without."], "caution": "Some of these results are doubtful; see the notes after them.", "structure": {"cell": {"a": 5.119, "b": 6.366, "c": 7.08}, "sites": [["Na", "2a", 0, 0.0275, 0], ["Am", "2b", 0.5, 0.3625, 0.3068], ["C", "2a", 0, 0.4711, 0.9694], ["C", "2b", 0.5, 0.081, 0.7172], ["O", "2a", 0, 0.3483, 0.3892], ["O", "2b", 0.5, 0.2649, 0.6435], ["O", "4c", 0.2204, 0.3814, 0.0031], ["O", "4c", 0.2875, 0.0181, 0.253]], "relaxed_in": "r²SCAN", "starting_structure": "a guess, made by putting other elements into another crystal's structure, with its cell estimated from like compounds, by learned potentials and a fit to DFT's volumes"}, "values": {"magnetic_order": "antiferromagnetic", "kind_of_order_is_decided_in_this_method": true, "net_moment_μB_per_formula_unit": 0.0, "site_moments_μB": {"Am": [5.6, -5.6]}, "with_spin_orbit": {"sizes_of_spin_moments_μB": {"Am": 5.39}}, "without_it_on_the_same_k_points": {"sizes_of_spin_moments_μB": {"Am": 5.6}}, "list_of_orders": [{"order": "the ground state's order (spins opposed in all of the Am–Am pairs at 3.95 Å, none at 5.12 Å, none at 5.82 Å and all at 6.37 Å)", "energy_meV_per_magnetic_atom": -1.2}, {"order": "spins opposed in all of the Am–Am pairs at 3.95 Å, none at 5.12 Å, all at 5.82 Å and none at 6.37 Å", "energy_meV_per_magnetic_atom": -0.5}, {"order": "spins opposed in all of the Am–Am pairs at 3.95 Å, all at 5.12 Å, none at 5.82 Å and all at 6.37 Å", "energy_meV_per_magnetic_atom": -0.2}, {"order": "spins opposed in half of the Am–Am pairs at 3.95 Å, none at 5.12 Å, half at 5.82 Å and none at 6.37 Å", "energy_meV_per_magnetic_atom": -0.2}, {"order": "parallel spins", "energy_meV_per_magnetic_atom": 0}]}, "ground_state": {"method": "r²SCAN", "program": "dft", "energy_above_hull_meV_per_atom": 0}, "notes_on_the_results": {"notes": ["By their coarse meshes of k-points, the list's energies can be several meV off.", "Spins are opposed in all of the Am–Am pairs at 3.95 Å and in none at 5.12 Å. The spins form (010) layers 1.8 to 4.6 Å apart, two up and two down. The pairs that O bridges at over 140° are Am–O–Am at 5.12 Å (154°), all parallel.", "This is the lowest state found from 12 collinear starts. The list's distances and energies, per Am, are from rougher runs with fewer k-points, on the structure relaxed from parallel spins. With the full k-points, and relaxed only where that promised a gain, this state lies 1.2 meV per Am below parallel spins. Relaxing this order promised next to no gain, so its structure is the one to which the parallel start relaxed. The list leaves out further states, from +0.3 up.", "The ground state's band edges weren't searched for again with spin–orbit coupling, so its gap with that may be too wide."]}}